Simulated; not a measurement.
{"formula": "Ac2Ir5B4", "space_group": "Fmmm", "property": "electric field gradients and quadrupole couplings", "method": {"name": "r²SCAN", "program": "dft", "known_error": "These runs use's own PAW data, which differ from the ground state's."}, "notes": ["The gradients are for atoms at rest. Vzz is the tensor's principal value of largest size. A coupling is the size of eQVzz/h, for the isotope's tabulated quadrupole moment Q (Stone, IAEA, INDC(NDS)-0833, 2021). A site's number counts its element's sites in the structure's order.", "Spin–orbit coupling is left out, which can move the gradients at and beside Ir. In our tests it moved some heavy elements' by next to nothing, and Bi's in Bi₂Se₃ by over half.", "We haven't compared a gradient at Ac with measurement, so the known error doesn't cover it."], "caution": "Some of these results are doubtful; see the notes after them.", "structure": {"cell": {"a": 5.606, "b": 10.321, "c": 11.433}, "sites": [["Ac", "8i", 0, 0, 0.3555], ["Ir", "4a", 0, 0, 0], ["Ir", "8e", 0.25, 0.25, 0], ["Ir", "8f", 0.25, 0.25, 0.25], ["B", "16m", 0, 0.1641, 0.1279]], "relaxed_in": "r²SCAN", "starting_structure": "a calculated one, made by putting other elements into a structure from the Materials Project or the Crystallography Open Database and relaxing it with the learned potential PET-OMat"}, "values": {"sites": {"Ac": {"Vzz_1e21_V_per_m2": -53.1, "asymmetry": 0.76}, "Ir1": {"Vzz_1e21_V_per_m2": -24.7, "asymmetry": 0.44, "Vzz_axis": "along c", "isotope": "191Ir", "quadrupole_coupling_size_MHz": 486, "highest_NQR_line_MHz": 251}, "Ir2": {"Vzz_1e21_V_per_m2": 17.6, "asymmetry": 0.18, "Vzz_axis": "at 63° to its shortest bond (to B)", "isotope": "191Ir", "quadrupole_coupling_size_MHz": 347, "highest_NQR_line_MHz": 174}, "Ir3": {"Vzz_1e21_V_per_m2": 18.1, "asymmetry": 0.13, "Vzz_axis": "along b", "isotope": "191Ir", "quadrupole_coupling_size_MHz": 358, "highest_NQR_line_MHz": 179}, "B": {"Vzz_1e21_V_per_m2": 0.52, "asymmetry": 0.63, "isotope": "11B", "quadrupole_coupling_size_MHz": 0.511, "highest_NQR_line_MHz": 0.272}}}, "ground_state": {"method": "r²SCAN", "program": "dft", "energy_above_hull_meV_per_atom": 2, "magnetic_order": "none"}, "notes_on_the_results": {"notes": ["By Löwdin's projections in the DFT code, Ir1's d orbitals hold 7.79 electrons, and dxy + dx²−y² − (dxz + dyz)/2 − dz² is +0.02, with z along the axis of Vzz; Ir2's d orbitals hold 7.81 electrons, and dxy + dx²−y² − (dxz + dyz)/2 − dz² is −0.12, with z along the axis of Vzz; Ir3's d orbitals hold 7.78 electrons, and dxy + dx²−y² − (dxz + dyz)/2 − dz² is −0.35, with z along the axis of Vzz. These counts move charge from anions to cations, so they compare only between sites with like neighbours, and to about 0.03 electron. A positive imbalance makes Vzz more positive, but uneven p orbitals, which aren't counted, often outweigh it.", "The gradient at Ir1, Ir2 and Ir3 is less sure than the known error says.", "At Ac and B, a coarser mesh of k-points may change the gradient by up to a quarter, or by 0.04 × 10²¹ V/m² where it is small."]}, "run_times": {"this_property": ["r²SCAN single point with electric field gradients (11 atoms, 1,215 k-points): 44 s on 4 vCPUs (Intel Xeon).", "r²SCAN single point with electric field gradients on a coarser k-mesh as a check (11 atoms, 640 k-points): 35 s on 4 vCPUs (Intel Xeon).", "r²SCAN single point (11 atoms, 640 k-points): 26 s on 16 vCPUs (Intel Xeon).", "Together these used 12 vCPU-minutes."]}}